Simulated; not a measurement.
{"formula": "Ag3BiO3", "space_group": "I4_1", "property": "refractive index and optical absorption", "method": {"name": "r²SCAN by independent particles, moved to HSE06's gap, without excitons, local fields, phonons or spin–orbit coupling", "program": "dft", "known_error": "In our tests on 54 crystals with direct gaps over 1.2 eV, it missed the refractive index measured below the gap by 3% on average, while Abbe numbers were about a quarter too high, and absorption near the edge was often only half the measured."}, "notes": ["If p, d or f levels of Bi form a band edge, spin–orbit coupling mixes them, which can brighten a weak or forbidden transition, though not one that parity forbids, and can shrink the spread between polarisations.", "The onsets share the error of HSE06's gap. In our tests on 80 compounds of Cu or Ag, HSE06 missed the measured gap by 0.35 eV on average, and was usually too narrow.", "Coordinates of k are in the reciprocal axes of the conventional cell.", "The remaining notes are on the crystal's structure and ground state.", "r²SCAN puts Cu's and Ag's filled d levels too high, so such a compound's gap is typically 0.8 to 1.5 eV too narrow, and can close."], "caution": "Some of these results are doubtful; see the notes after them.", "values": {"refractive_index_at_long_wavelengths": 2.57, "electronic_permittivity": 6.58, "refractive_index_at_589_nm": 2.78, "birefringence_at_long_wavelengths": 0.001, "birefringence_at_589_nm": 0.003, "abbe_number": null, "onset_of_direct_absorption_at_1_per_μm_eV": 2.7, "onset_above_band_gap_eV": 0.08, "onset_of_direct_absorption_at_10_per_μm_eV": 3.14, "direct_absorption_at_589_nm_per_μm": 0, "efficiency_of_an_ideal_solar_cell_0.5_μm_thick_by_direct_absorption_percent": 8.5}, "structure": {"cell": {"a": 14.276, "c": 8.783}, "sites": [["Ag", "8b", 0.0001, 0.2295, 0], ["Ag", "8b", 0.0263, 0.5886, 0.1168], ["Ag", "8b", 0.054, 0.4095, 0.7849], ["Ag", "8b", 0.0595, 0.9169, 0.2253], ["Ag", "8b", 0.1449, 0.1965, 0.7666], ["Ag", "8b", 0.1492, 0.7158, 0.2464], ["Bi", "8b", 0.0986, 0.7783, 0.6299], ["Bi", "8b", 0.0994, 0.2716, 0.3777], ["O", "8b", 0.0376, 0.9075, 0.6637], ["O", "8b", 0.0354, 0.3994, 0.3377], ["O", "8b", 0.0443, 0.2822, 0.6525], ["O", "8b", 0.0429, 0.7945, 0.3617], ["O", "8b", 0.1254, 0.245, 0.1317], ["O", "8b", 0.1277, 0.7558, 0.8762]], "relaxed_in": "r²SCAN", "starting_structure": "a measured one from the Crystallography Open Database"}, "ground_state": {"method": "r²SCAN", "program": "dft", "energy_above_hull_meV_per_atom": 3, "magnetic_order": "none"}, "notes_on_the_results": {"notes": ["Every transition is moved up by 0.76 eV, which makes the least direct gap 2.66 eV, as in HSE06. The band gap in HSE06 is 2.62 eV, and without phonons nothing is absorbed between the two.", "The transition across r²SCAN's least direct gap, at a point near k = (0, 0, 0.62), is weak: its Kane energy 2|p|²/m is 0.05 eV, as a mean over polarisations (0.07 across c and 0.00 along c). The first transition at that point whose mean Kane energy is 1 eV or more lies 1.01 eV higher.", "Some polarisation reaches 1 per μm at 2.69 eV, and at 2.78 eV all of them do, a spread of 0.10 eV. By axis, it is first reached at 2.69 eV across c and 2.78 eV along c.", "Up to 10 eV, the mean ε₂, smoothed by 0.1 eV, has a peak of 8.7 at 4.8 eV.", "The mean index rises by 0.2360 from 656 to 486 nm, for an Abbe number of 7.6, which doesn't count, since the crystal absorbs at or near those wavelengths.", "Sunlight (AM1.5G) offers 4.8 mA/cm² above the band gap of 2.62 eV, of which a film 500 nm thick on a mirror, with no reflection at its front, absorbs 4.0. With only the radiative loss of a perfect absorber with that gap, a film's efficiency would be 8.5%.", "Spin–orbit coupling, which is left out, narrows the least direct gap by 0.07 eV, and may move the onsets by as much."]}, "run_times": {"this_property": ["HSE06 single point with band energies (56 atoms, 2×2×2 k-mesh, bands at 2 k-points): 64 s on 32 vCPUs (AMD EPYC).", "r²SCAN single point with independent-particle optics (56 atoms, 24 k-points, 542 bands, k·p interpolation between the k-points): 98 s on 16 vCPUs (AMD EPYC).", "r²SCAN single point with independent-particle optics (56 atoms, 24 k-points, 1 k-point for the optics, 82 empty bands): 73 s on 16 vCPUs (AMD EPYC).", "Together these used 80 vCPU-minutes."]}}